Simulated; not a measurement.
{"formula": "SrMnO3", "space_group": "C222_1", "property": "magnetic ground state among collinear orders", "method": {"name": "r²SCAN+U (U = 1.7 eV on Mn)", "program": "dft", "known_error": "On oxides and halides with a U in our tests, it told rightly whether a magnet has a net moment or is an antiferromagnet in 158 of 184, missed measured ordered moments by 0.3 μB on average, and gave an order to 10 of 11 that really have none."}, "notes": ["The moments are spins alone, and a site's is that within a sphere whose radius is about 0.4 of its atom's shortest bond.", "In our tests on oxides, the gap in r²SCAN with a U missed measured ones by 0.5 eV on average, and was about as often too wide as too narrow."], "caution": "Some of these results are doubtful; see the notes after them.", "values": {"magnetic_order": "antiferromagnetic", "kind_of_order_is_decided_in_this_method": true, "net_moment_μB_per_formula_unit": 0.0, "site_moments_μB": {"Mn": [2.51, -2.51]}, "list_of_orders": [{"order": "the ground state's order (spins opposed in all of the Mn–Mn pairs at 2.51 Å, all at 3.76 Å and all at 3.77 Å)", "energy_meV_per_magnetic_atom": -52}, {"order": "spins opposed in none of the Mn–Mn pairs at 2.51 Å, all at 3.76 Å and all at 3.77 Å", "energy_meV_per_magnetic_atom": -43}, {"order": "spins opposed in all of the Mn–Mn pairs at 2.51 Å, all at 3.76 Å and none at 3.77 Å", "energy_meV_per_magnetic_atom": -39}, {"order": "spins opposed in none of the Mn–Mn pairs at 2.51 Å, all at 3.76 Å and none at 3.77 Å", "energy_meV_per_magnetic_atom": -30}, {"order": "parallel spins", "energy_meV_per_magnetic_atom": 0}]}, "structure": {"cell": {"a": 5.452, "b": 9.434, "c": 9.085}, "sites": [["Sr", "4a", 0.0166, 0, 0], ["Sr", "4b", 0, 0.3359, 0.25], ["Mn", "8c", 0.0156, 0.3329, 0.887], ["O", "4a", 0.5343, 0, 0], ["O", "4b", 0, 0.8193, 0.25], ["O", "8c", 0.2153, 0.2498, 0.4868], ["O", "8c", 0.227, 0.4086, 0.7383]], "relaxed_in": "r²SCAN+U (U = 1.7 eV on Mn)", "starting_structure": "a calculated one from the Materials Project"}, "measured": ["The measured magnetic order is antiferromagnetic, at 1.5 K, by neutron diffraction, on a powder (Daoud-Aladine et al., arXiv:cond-mat/0609235, 2006).", "The measured ordered moment of its Mn atoms is 2.27 μB, at a low temperature, by neutron diffraction, on a powder (Daoud-Aladine et al., arXiv:cond-mat/0609235, 2006).", "A real order can be non-collinear, or repeat over a longer distance than any of the few arrangements that are calculated.", "An ordered moment that is measured by neutrons includes the orbital part, and in an antiferromagnet is lowered by zero-point fluctuations of the spins, while a calculated one is the spin within a sphere."], "ground_state": {"method": "r²SCAN+U", "program": "dft", "energy_above_hull_meV_per_atom": 0}, "notes_on_the_results": {"notes": ["By their coarse meshes of k-points, the list's energies can be several meV off.", "Spins are opposed in all of the Mn–Mn pairs at 2.50 Å. The spins form alternating (001) layers, 2.0 to 2.5 Å apart. The pairs that O bridges at over 140° are Mn–O–Mn at 3.76 Å (170 to 174°), all opposed.", "This is the lowest state found from 11 collinear starts. The list's distances and energies, per Mn, are from rougher runs with fewer k-points, on the structure relaxed from parallel spins. With the two compared states relaxed and with the full k-points, this state lies 59 meV per Mn below parallel spins. The list leaves out further states, from −26 up."]}}